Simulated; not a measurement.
{"formula": "Ti2PtCu", "space_group": "I4/mmm", "property": "electric field gradients and quadrupole couplings", "method": {"name": "r²SCAN", "program": "dft", "known_error": "These runs use the DFT code's usual PAW data, as the ground state did."}, "notes": ["The gradients are for atoms at rest. Vzz is the tensor's principal value of largest size. A coupling is the size of eQVzz/h, for the isotope's tabulated quadrupole moment Q (Stone, IAEA, INDC(NDS)-0833, 2021).", "Spin–orbit coupling is left out, which can move the gradients at and beside Pt. In our tests it moved some heavy elements' by next to nothing, and Bi's in Bi₂Se₃ by over half.", "We haven't compared a gradient at Pt with measurement, so the known error doesn't cover it.", "The gradients are those of the magnetic state, whose order, uneven filling of the orbitals or slight distortion can give a site a gradient or an asymmetry that the structure's symmetry forbids. Where it makes a site's atoms differ, the largest is given. An NQR line leaves out the hyperfine field of that order, which would split it.", "The remaining notes are on the crystal's structure and ground state.", "r²SCAN can give a metal moments that are too large, or that the real one lacks, and can choose the wrong order."], "caution": "Some of these results are doubtful; see the notes after them.", "values": {"sites": {"Ti": {"Vzz_1e21_V_per_m2": 0.72, "asymmetry": 0.0, "isotope": "49Ti", "quadrupole_coupling_size_MHz": 4.3, "highest_NQR_line_MHz": 0.922}, "Pt": {"Vzz_1e21_V_per_m2": -20.4, "asymmetry": 0.0, "Vzz_axis": "along c"}, "Cu": {"Vzz_1e21_V_per_m2": -1.08, "asymmetry": 0.0, "isotope": "63Cu", "quadrupole_coupling_size_MHz": 5.76, "highest_NQR_line_MHz": 2.88}}}, "structure": {"cell": {"a": 3.922, "c": 7.694}, "sites": [["Ti", "4d", 0, 0.5, 0.25], ["Pt", "2a", 0, 0, 0], ["Cu", "2b", 0, 0, 0.5]], "relaxed_in": "r²SCAN", "starting_structure": "a calculated one from the Alexandria database"}, "ground_state": {"method": "r²SCAN", "program": "dft", "energy_above_hull_meV_per_atom": 74, "magnetic_order": "antiferromagnetic"}, "notes_on_the_results": {"notes": ["By Löwdin's projections in the DFT code, Pt's d orbitals hold 8.96 electrons, and dxy + dx²−y² − (dxz + dyz)/2 − dz² is +0.04, with z along the axis of Vzz. These counts move charge from anions to cations, so they compare only between sites with like neighbours, and to about 0.03 electron. A positive imbalance makes Vzz more positive, but uneven p orbitals, which aren't counted, often outweigh it.", "The gradient at Pt is what is left of large parts that cancel.", "At Ti and Cu, a coarser mesh of k-points may change the gradient by up to a quarter, or by 0.04 × 10²¹ V/m² where it is small."]}, "run_times": {"this_property": ["r²SCAN single point with electric field gradients (8 atoms, 3,388 k-points, spin-polarised): 2.1 min on 16 vCPUs (Intel Xeon).", "r²SCAN single point with electric field gradients on a coarser k-mesh as a check (8 atoms, 1,536 k-points, spin-polarised): 2.0 min on 4 vCPUs (Intel Xeon).", "r²SCAN single point (8 atoms, 1,728 k-points, spin-polarised): 40 s on 16 vCPUs (Intel Xeon).", "Together these used 52 vCPU-minutes."]}}